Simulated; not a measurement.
{"formula": "PtP2O6", "space_group": "Pmna", "property": "point defect", "of": {"defect": "Cl on O's site", "site": ["O", "8i", 0.114, 0.264, 0.8277]}, "method": {"name": "r²SCAN supercell at one k-point, searched from several starting structures in PBEsol, corrected for its size, and set against HSE06's band edges", "program": "VASP 6.6.1, with our DFT code for the band edges and the permittivity, and pydefect 0.10.1 for the correction"}, "notes": ["Only the nearest neighbours are listed, so longer bonds may be left out. In such a compound of Pt, HSE06's gap may be too wide as well as too narrow, and the levels' depths err with it. The edges' error also passes into the formation energies of charged states, and of those with a shallow or localised carrier.", "The remaining notes are on the crystal's structure and ground state.", "In our tests on compounds of Rh, Ir, Pd, Pt or Au with oxygen or a halogen, the gap in r²SCAN was typically 30 to 50% narrower than HSE06's, which may itself be too wide.", "With spin–orbit coupling a gap in r²SCAN is usually too narrow, so it needn't be nearer the real one than the gap without."], "caution": "Some of these results are doubtful; see the notes after them.", "structure": {"cell": {"a": 12.47, "b": 4.584, "c": 4.286}, "sites": [["Pt", "2a", 0, 0, 0], ["P", "4f", 0.1723, 0.5, 0], ["O", "4g", 0.25, 0.3531, 0.25], ["O", "8i", 0.114, 0.264, 0.8277]], "relaxed_in": "r²SCAN", "starting_structure": "a guess, made by putting other elements into another crystal's structure, and relaxing or resizing it with learned potentials"}, "values": {"host_band_gap_eV": 4.39, "stable_charges": [1, 0, -1], "transition_levels": [{"charges": "+1/0", "above_valence_band_eV": 2.2, "below_conduction_band_eV": 2.19}, {"charges": "0/-1", "above_valence_band_eV": 2.47, "below_conduction_band_eV": 1.92}], "formation_energy_with_fermi_level_at_valence_band_top_eV": {"+1": 1.37, "0": 3.57, "-1": 6.04}, "formation_energy_with_fermi_level_in_mid_gap_eV": 3.57, "growth_for_these_energies": {"favours_the_defect": "most", "chemical_potentials_from_elements_at_0_K_eV": {"Cl": -1.2, "O": -1.56}, "in_equilibrium_with": ["Cl₂ gas at 1000 K and 1 bar", "elemental Pt", "solid P₂O₅ from the Materials Project"]}, "unpaired_electrons": {"+1": 0, "0": 1, "-1": 0}, "capture_of_a_carrier": {"charge_before": 0, "captures": "hole", "zero_phonon_line_eV": 2.2, "relaxation_energy_eV": 1.51, "mean_phonon_energy_meV": 36, "huang_rhys_factor": 41.6, "classical_barrier_to_nonradiative_capture_eV": 0.08, "emission_peak_if_radiative_eV": null, "emission_width_at_300_K_eV": null}}, "ground_state": {"method": "r²SCAN", "program": "our DFT code", "energy_above_hull_meV_per_atom": 0, "magnetic_order": "none"}, "notes_on_the_results": {"notes": ["Charges from +1 to −1 were calculated, in a supercell of 90 atoms whose images lie 9.7 Å apart. There, at one mean-value k-point, away from Γ, VASP relaxed 14 defect structures with PBEsol, and then, with r²SCAN, the best at each charge that the defect held. A relaxation stops, often at its first step in the second functional, once it is predicted to gain under 4 meV more in the first or 8 meV in the second, and that gain is counted. One that runs out of steps may have up to 50 meV left. The size correction (after Kumagai and Oba) uses a static permittivity of 4.2 to 5.4 by axis. Of two sites it is on the one that is lowest at a charge of +1, by 1.26 eV in PBEsol. Its other charges were started only there, and on another site its levels may differ.", "Aligned by the mean electrostatic potential, HSE06's valence-band top lies 0.82 eV below r²SCAN's, and its conduction-band bottom 0.76 eV above r²SCAN's, whose gap is 2.81 eV with the supercell's settings. These values leave out spin–orbit coupling, which narrows the ground state's gap by 0.22 eV. Unless it is said below, a deep level stays put while those edges move, so its depth changes by that edge's shift.", "At a charge of +1, it has 1 P at 2.04 Å and 1 Pt at 2.23 Å, where O had 1 P at 1.50 Å and 1 Pt at 2.01 Å, and lies 0.5 Å off the site. At a charge of 0, with one unpaired electron and 62% of the atoms' spin on one Cl and one P, it has 1 Pt at 2.21 Å and 1 P at 2.50 Å, where O had 1 P at 1.50 Å and 1 Pt at 2.01 Å, and lies 1.1 Å off the site. At a charge of −1, it has 1 Pt at 2.22 Å, where O had 1 P at 1.50 Å and 1 Pt at 2.01 Å (of which 1 P is now 2.77 Å away), and lies 1.2 Å off the site.", "At a charge of 0 the defect can capture a hole from the valence-band top, which frees 2.20 eV. The atoms then move, by 6.0 amu^½ Å in mass-weighted distance, and give 1.51 eV to phonons, so the emission peaks at 0.68 eV. Of that relaxation, 0.15 eV is the correction for the cell's size, mostly for the ions' polarisation beyond it. The motion and its forces are only those within the cell. By the forces that set off that motion, the phonons' mean energy is 36 meV, and so the Huang–Rhys factor is 42. That makes the band 0.55 eV wide at half its height in the cold, and 0.71 eV at 300 K. The two states' parabolas cross 0.08 eV up, which is the classical barrier to capture without light. Any error in HSE06's gap passes into these energies. Stiff modes rule the phonons' mean energy, so the Huang–Rhys factor is a lower bound. By these energies so much of what the capture frees goes to phonons that it would hardly give light, so its peak and width are only for information. The hole is taken from its band's edge, though by this method it first traps itself in this crystal, by 0.35 eV, which would lower the zero-phonon line by as much. In our tests in GaN, this method's emission peaks were 0.15 to 0.9 eV too low.", "Cl₂ and O₂ are taken as no richer than at 1000 K and 1 bar, and all else is at 0 K. The supercell's shape and volume were held, and the strain around this Cl reaches its images, so the formation energies may be too high or too low."], "on_the_method": {"known_error": "Twenty donors' levels were 0.15 eV from measured ones on average, but the seven deeper than 0.1 eV were 0.4 off and the worst 1.4; formation energies were 0.5 eV off for Schottky and Frenkel pairs, nearly all in halides, and a like calculation of neutral oxygen vacancies was 0.8 eV off."}}, "run_times": {"this_property": ["Our DFT code, r²SCAN single point (18 atoms, 40 k-points): 14 s on 4 vCPUs (Intel Xeon).", "Our DFT code, HSE06 single point with band energies (18 atoms, 36 k-points, bands at 6 k-points): 83 s on 16 vCPUs (AMD EPYC).", "Our DFT code, r²SCAN single point with band energies (18 atoms, 96 k-points, bands at 4 k-points): 17 s on 4 vCPUs (Intel Xeon).", "Our DFT code, r²SCAN DFPT Γ-point phonons, permittivity and Born charges with their ground state (18 atoms, 40 k-points, further k-points of its own for the field's response): 38 s on 16 vCPUs (AMD EPYC).", "pydefect, finite-size charge corrections, 15 runs: 2 to 4 s each on 4 vCPUs (AMD EPYC), summing to 39 s.", "Its runs, timed or not, include those on the perfect crystal, and any on an element, but not those behind its hull of competing phases."]}}